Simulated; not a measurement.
{"formula": "SmFeO3", "space_group": "Pnma", "property": "relaxed structure and ground state", "method": {"name": "optB88-vdW", "program": "VASP 6.6.1", "in_general": "The crystal is relaxed with density functional theory in VASP, a plane-wave PAW code, using optB88-vdW, a nonlocal van der Waals functional, with spin. DFT starts from a learned potential's guess (PET-MAD or PET-OMat) where that lies near the starting structure, and from the starting structure too where the guess goes far. A few collinear magnetic orders are tried wherever a moment survives, and the relaxation keeps the starting symmetry unless such an order lowers it. All this is at 0 K, for perfectly ordered crystals, without zero-point energy, spin–orbit coupling or a Hubbard U. VASP gives the energies, forces and stresses, and our own optimiser moves the atoms and the cell, with the stress corrected for the finite cutoff.", "caveats": ["Sm's empty 4f level may really lie below the conduction band, and narrow the gap.", "Holding 4f in the core can leave false steps in formation energy against La and Lu, which keep it in the valence. We haven't measured them in optB88-vdW. A frozen 4f shell overstates the lanthanides' contraction. In our r²SCAN tests against measured cells, insulators' volumes were typically 2% too large with Pr or Nd and 1 to 2% too small with Dy to Tm, against 0.5% too large with Y, La or Lu.", "This functional's exchange is a GGA's, which makes a magnetic insulator's gap far too narrow, or closes it. In our test rev-vdW-DF2 gave NiCl₂ 1.0 eV, where HSE06 gave 4.2.", "Our PAW files hold the 4f electrons of Sm in the core, as those of a trivalent ion, so its 4f moments and levels are left out unless a method treats that shell by name."]}, "notes": ["Sm is calculated as trivalent, with its 4f electrons held in the core, so their moment and levels are left out.", "This functional's exchange is a GGA's, which makes a magnetic insulator's gap far too narrow, or closes it. In our test rev-vdW-DF2 gave NiCl₂ 1.0 eV, where HSE06 gave 4.2."], "structure": {"cell": {"a": 5.682, "b": 7.691, "c": 5.374}, "sites": [["Sm", "4c", 0.066, 0.25, 0.5167], ["Fe", "4a", 0, 0, 0], ["O", "4c", 0.47, 0.25, 0.4021], ["O", "8d", 0.1987, 0.5508, 0.302]], "relaxed_in": "optB88-vdW", "starting_structure": "a measured one from the Crystallography Open Database", "before_relaxation": {"space_group": "Pnma", "cell": {"a": 5.592, "b": 7.706, "c": 5.398}, "sites": [["Sm", "4c", 0.0555, 0.25, 0.5147], ["Fe", "4a", 0, 0, 0], ["O", "4c", 0.474, 0.25, 0.408], ["O", "8d", 0.199, 0.545, 0.303]]}}, "values": {"volume_Å3_per_atom": 11.74, "density_g_per_cm3": 7.19, "formation_energy_eV_per_atom": -2.665, "band_gap_eV": 0.54, "least_direct_gap_eV": 0.54, "magnetic_order_without_4f_moments": "antiferromagnetic", "net_spin_moment_without_4f_moments_μB_per_formula_unit": 0.0, "largest_atomic_spin_moment_without_4f_moments_μB": 3.52}, "measured": ["Measured at an unlisted temperature: a = 5.592 Å, b = 7.706 Å and c = 5.398 Å (Sangaletti et al., Journal of the European Ceramic Society 21, 719, 2001; COD 1526441). The relaxed volume is 1.0% larger. In the measured cell, the relaxed fractional coordinates put every atom within 0.06 Å of its measured place."], "notes_on_the_results": {"notes": ["Relaxed SmFeO₃: space group Pnma, 20 atoms in the primitive cell, 11.74 Å³ per atom, 7.19 g/cm³", "Neighbours: Sm has 8 O at 2.32 to 2.69 Å [1 more O at 3.17 Å]. Fe has 6 O (2 at 2.00, 2 at 2.02 and 2 at 2.05 Å) [FeO₆ octahedron]. O1 has 2 Fe at 2.00 Å (148° apart) and 2 Sm at 2.32 and 2.38 Å. O2 has 2 Fe at 2.02 and 2.05 Å (148° apart) and 3 Sm (1 at 2.36, 1 at 2.55 and 1 at 2.69 Å). The shortest Sm–Fe distance is 3.13 Å, Sm–Sm 3.79 Å and Fe–Fe 3.85 Å.", "Formation energy: −2.665 eV per atom, from rhombohedral Sm (space group R-3m), ferromagnetic bcc Fe (space group Im-3m) and O₂ molecules.", "Holding 4f in the core can leave false steps in formation energy against La and Lu, which keep it in the valence. We haven't measured them in optB88-vdW. A frozen 4f shell overstates the lanthanides' contraction. In our r²SCAN tests against measured cells, insulators' volumes were typically 2% too large with Pr or Nd and 1 to 2% too small with Dy to Tm, against 0.5% too large with Y, La or Lu. Sm's empty 4f level may really lie below the conduction band, and narrow the gap.", "Magnetism: antiferromagnetic, with no net moment. Spins are opposed in all of the Fe–Fe pairs at 3.85 Å and in all at 3.91 Å. The spins form alternating (110) layers, 2.3 Å apart. The pairs that O bridges at over 140° are Fe–O–Fe at 3.85 Å (148°) and 3.91 Å (148°), all opposed. The moments within atomic spheres, whose radii are about 0.4 of each atom's shortest bond and so grow with it, are Fe ±3.52 μB. Sm's 4f moment is left out, since its 4f electrons are held in the core.", "This is the lowest state found from 30 collinear starts. On one structure close to the final one, rougher runs with fewer k-points give the states these energies in meV per Fe, by the share of Fe–Fe pairs that are opposed: this order (all at 3.85 Å and all at 3.91 Å), −183; none at 3.85 Å and all at 3.91 Å, −89; half at 3.85 Å and half at 3.91 Å, −37; none at 3.85 Å and half at 3.91 Å, −32; parallel, 0. With each relaxed and with the full k-points, this state lies 130 meV per Fe below parallel spins. The list leaves out further states, from −21 up. In the list, the states at −89, −37, −32 and 0 are metals.", "Band gap (optB88-vdW): 0.54 eV, direct, at the zone-boundary point k = (0, 0.5, 0.5). Here k is in the reciprocal axes of the conventional cell."]}, "run_times": {"this_calculation": ["VASP, optB88-vdW single point, 38 runs: from 88 s (20 atoms, 24 k-points, spin-polarised, light settings) to 12 min (40 atoms, 32 k-points, spin-polarised, light settings) on 32 vCPUs, summing to 3.4 h.", "The learned potential PET-OMat, finite-difference Hessian to precondition DFT's relaxation, 6 runs: from 9 s (20 atoms) to 15 s (40 atoms) on 4 vCPUs, summing to 68 s.", "VASP, optB88-vdW relaxation, 6 runs (spin-polarised): from 8.4 min (20 atoms, 54 k-points, 5 steps) to 1.8 h (20 atoms, 96 k-points, 6 steps) on 32 vCPUs, summing to 4.0 h.", "VASP, optB88-vdW single point with band energies (20 atoms, 96 k-points, bands at 181 k-points, spin-polarised): 20 min on 32 vCPUs (AMD EPYC).", "Together these used 248 vCPU-hours."]}}